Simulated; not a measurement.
{"formula": "Ca3Th2HfP6", "space_group": "C2/m", "property": "Bader charges", "method": {"name": "r²SCAN, with Bader's analysis of the density", "program": "our DFT code", "known_error": "In our tests on over 100 crystals, our DFT code's and VASP's mean charges of an element differed by 0.01 e in the median, and by about 0.3 e at most, in perchlorates, where our DFT code's match a calculation with all the electrons."}, "notes": ["A Bader charge is not an oxidation state: in a salt it's usually smaller, and in an alloy it also counts how the atoms share the space.", "Our own script averages the atoms' charges, and gives any maximum of the density on a bond between two like atoms of a non-metal or metalloid to those atoms.", "The values leave out spin–orbit coupling."], "caution": "The crystal's structure or ground state is in some doubt; see the notes after the results.", "structure": {"cell": {"a": 7.072, "b": 12.252, "c": 7.1, "beta": 109.48}, "sites": [["Ca", "2a", 0, 0, 0], ["Ca", "4g", 0, 0.3317, 0], ["Th", "4h", 0, 0.1663, 0.5], ["Hf", "2d", 0, 0.5, 0.5], ["P", "4i", 0.2626, 0, 0.7316], ["P", "8j", 0.2353, 0.3422, 0.7327]], "relaxed_in": "r²SCAN", "starting_structure": "a calculated one from the Alexandria database"}, "values": {"mean_charges_e": {"Ca": 1.45, "Th": 2.08, "Hf": 2.0, "P": -1.75}, "mean_basin_volumes_Å3": {"Ca": 13.9, "Th": 21.6, "Hf": 14.2, "P": 31.8}}, "ground_state": {"method": "r²SCAN", "program": "our DFT code", "energy_above_hull_meV_per_atom": 31, "magnetic_order": "none"}, "notes_on_the_results": {"notes": ["The remaining notes are on the crystal's structure and ground state.", "In r²SCAN, a gap as narrow as this crystal's is often half the real one, or less."]}, "run_times": {"this_property": ["Our DFT code, r²SCAN single point with Bader charges (12 atoms, 135 k-points): 38 s on 4 vCPUs (Intel Xeon)."]}}